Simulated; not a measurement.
{"formula": "Y4P3", "space_group": "R-3m", "property": "electric field gradients and quadrupole couplings", "method": {"name": "r²SCAN+rVV10", "program": "dft", "known_error": "In our tests on 74 crystals, 83 quadrupole couplings of various elements lay typically 10% from the measured ones, and within 25% four times in five, though small ones can be far off."}, "notes": ["The gradients are for atoms at rest. Vzz is the tensor's principal value of largest size. A site's number counts its element's sites in the structure's order."], "caution": "Some of these results are doubtful; see the notes after them.", "structure": {"cell": {"a": 3.987, "c": 38.052}, "sites": [["Y", "6c", 0, 0, 0.1251], ["Y", "6c", 0, 0, 0.3749], ["P", "3a", 0, 0, 0], ["P", "6c", 0, 0, 0.247]], "relaxed_in": "r²SCAN+rVV10", "starting_structure": "a calculated one from the Alexandria database"}, "values": {"sites": {"Y1": {"Vzz_1e21_V_per_m2": 0.34, "asymmetry": 0.0}, "Y2": {"Vzz_1e21_V_per_m2": 0.09, "asymmetry": 0.0}, "P1": {"Vzz_1e21_V_per_m2": 0.91, "asymmetry": 0.0, "Vzz_axis": "along c"}, "P2": {"Vzz_1e21_V_per_m2": 1.23, "asymmetry": 0.0, "Vzz_axis": "along c"}}}, "ground_state": {"method": "r²SCAN+rVV10", "program": "dft", "energy_above_hull_meV_per_atom": 26, "magnetic_order": "none"}, "notes_on_the_results": {"notes": ["By Löwdin's projections, P1's p orbital along the axis of Vzz holds 1.34 electrons, and the two across it 1.36 each on average; P2's p orbital along the axis of Vzz holds 1.34 electrons, and the two across it 1.36 each on average. These counts move charge from anions to cations, so they compare only between sites with like neighbours, and to about 0.03 electron. In our tests an imbalance of under 0.2 electron followed the gradient poorly.", "At Y1 and Y2, a coarser mesh of k-points may change the gradient by up to a quarter, or by 0.04 × 10²¹ V/m² where it is small."]}, "run_times": {"this_property": ["r²SCAN+rVV10 single point with electric field gradients, 2 runs (7 atoms): 7 s (1,024 k-points) and 11 s (2,646 k-points) on 16 vCPUs (AMD EPYC).", "r²SCAN+rVV10 single point (7 atoms, 675 k-points): 20 s on 4 vCPUs (AMD EPYC).", "Together these used 6.1 vCPU-minutes."]}}